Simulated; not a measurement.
{"formula": "Zr3Ru5B2", "space_group": "P4/mbm", "property": "Mössbauer parameters", "of": {"nucleus": "99Ru"}, "method": {"name": "r²SCAN", "program": "dft", "known_error": "In our tests its isomer shifts missed 11 measured ones by 0.06 mm/s on average, of a range of 1.9."}, "notes": ["The parameters are for atoms at rest. Velocities are for the γ ray of 89.4 keV. The coupling is eQVzz, for the excited level's tabulated quadrupole moment Q of +231 mb (Stone, IAEA, INDC(NDS)-0833, 2021). A site's number counts its element's sites in the structure's order.", "The isomer shift is against Ru metal, from the density at the nucleus by a straight line that is fitted to the measured shifts of 11 sites. Four of those are complex ions, which we calculated in salts of our own choice. We haven't compared this nucleus's calculated couplings with measured ones."], "structure": {"cell": {"a": 9.499, "c": 3.128}, "sites": [["Zr", "2a", 0, 0, 0], ["Zr", "4g", 0.1748, 0.6748, 0], ["Ru", "2c", 0, 0.5, 0.5], ["Ru", "8j", 0.0728, 0.2211, 0.5], ["B", "4g", 0.3783, 0.8783, 0]], "relaxed_in": "r²SCAN", "starting_structure": "a calculated one from the Alexandria database"}, "values": {"sites": {"Ru1": {"isomer_shift_mm_per_s": -0.15, "quadrupole_coupling_mm_per_s": -0.74, "Vzz_1e21_V_per_m2": -9.54, "asymmetry": 0.12, "Vzz_axis": "at right angles to c"}, "Ru2": {"isomer_shift_mm_per_s": -0.17, "quadrupole_coupling_mm_per_s": 0.09, "Vzz_1e21_V_per_m2": 1.12, "asymmetry": 0.74, "Vzz_axis": "along c"}}, "mean_isomer_shift_mm_per_s": -0.16}, "ground_state": {"method": "r²SCAN", "program": "dft", "energy_above_hull_meV_per_atom": 0, "magnetic_order": "none"}, "notes_on_the_results": {"notes": ["At Ru2, a coarser mesh of k-points changes the quadrupole coupling by 0.01 mm/s.", "By Löwdin's projections, Ru1's d orbitals hold 7.29 electrons, and dxy + dx²−y² − (dxz + dyz)/2 − dz² is +0.12, with z along the axis of Vzz; Ru2's d orbitals hold 7.34 electrons, and dxy + dx²−y² − (dxz + dyz)/2 − dz² is +0.03, with z along the axis of Vzz. These counts move charge from anions to cations, so they compare only between sites with like neighbours, and to about 0.03 electron. A positive imbalance makes Vzz more positive, but uneven p orbitals, which aren't counted, often outweigh it."]}, "run_times": {"this_property": ["r²SCAN single point with electric field gradients, 2 runs (20 atoms): 12 s (324 k-points) and 13 s (640 k-points) on 16 vCPUs (AMD EPYC).", "r²SCAN single point (20 atoms, 324 k-points): 17 s on 16 vCPUs (AMD EPYC).", "Together these used 11 vCPU-minutes."]}}